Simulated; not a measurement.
{"formula": "CuZnIrO4", "space_group": "Imma", "property": "electric field gradients and quadrupole couplings", "method": {"name": "r²SCAN+U (U = 3 eV on Cu)", "program": "dft", "known_error": "These runs use the DFT code's usual PAW data, as the ground state did."}, "notes": ["The gradients are for atoms at rest. Vzz is the tensor's principal value of largest size. A coupling is the size of eQVzz/h, for the isotope's tabulated quadrupole moment Q (Stone, IAEA, INDC(NDS)-0833, 2021). A site's number counts its element's sites in the structure's order.", "Spin–orbit coupling is left out, which can move the gradients at and beside Ir. In our tests it moved some heavy elements' by next to nothing, and Bi's in Bi₂Se₃ by over half.", "The gradient at Ir depends on how its open d shell is filled, which spin–orbit coupling, left out here, can change. In our tests on four salts of Fe with nearly degenerate d orbitals, the splittings were mostly 1.6 to 3 times too large.", "The remaining notes are on the crystal's structure and ground state.", "The magnetic orders were compared without spin–orbit coupling, which is strong on Ir, and can change which is lowest.", "r²SCAN+U can choose the wrong magnetic order, or give one to a crystal that really has none."], "caution": "Some of these results are doubtful; see the notes after them.", "values": {"sites": {"Cu": {"Vzz_1e21_V_per_m2": -13.0, "asymmetry": 0.01, "isotope": "63Cu", "quadrupole_coupling_size_MHz": 69.4, "highest_NQR_line_MHz": 34.7}, "Zn": {"Vzz_1e21_V_per_m2": -1.3, "asymmetry": 0.22, "isotope": "67Zn", "quadrupole_coupling_size_MHz": 3.82, "highest_NQR_line_MHz": 1.14}, "Ir": {"Vzz_1e21_V_per_m2": -18.0, "asymmetry": 0.67, "Vzz_axis": "at 42° to its shortest bond (to O)", "isotope": "191Ir", "quadrupole_coupling_size_MHz": 355, "highest_NQR_line_MHz": 190}, "O1": {"Vzz_1e21_V_per_m2": 4.57, "asymmetry": 0.51, "isotope": "17O", "quadrupole_coupling_size_MHz": 2.83, "highest_NQR_line_MHz": 0.811}, "O2": {"Vzz_1e21_V_per_m2": -6.26, "asymmetry": 0.28, "isotope": "17O", "quadrupole_coupling_size_MHz": 3.87, "highest_NQR_line_MHz": 1.15}}}, "structure": {"cell": {"a": 5.703, "b": 6.11, "c": 8.917}, "sites": [["Cu", "4c", 0.25, 0.25, 0.25], ["Zn", "4e", 0, 0.25, 0.6589], ["Ir", "4a", 0, 0, 0], ["O", "8h", 0, 0.0292, 0.2258], ["O", "8i", 0.2234, 0.25, 0.9759]], "relaxed_in": "r²SCAN+U (U = 3 eV on Cu)", "starting_structure": "a calculated one from the Alexandria database"}, "ground_state": {"method": "r²SCAN+U", "program": "dft", "energy_above_hull_meV_per_atom": 77, "magnetic_order": "antiferromagnetic", "kind_of_order_is_decided_in_this_method": false}, "notes_on_the_results": {"notes": ["By Löwdin's projections in the DFT code, Ir's d orbitals hold 7.04 electrons, and dxy + dx²−y² − (dxz + dyz)/2 − dz² is −0.11, with z along the axis of Vzz. These counts move charge from anions to cations, so they compare only between sites with like neighbours, and to about 0.03 electron. A positive imbalance makes Vzz more positive, but uneven p orbitals, which aren't counted, often outweigh it.", "The gradient at Ir is less sure than the known error says.", "At Cu, Zn, O1 and O2, a coarser mesh of k-points may change the gradient by up to a quarter, or by 0.04 × 10²¹ V/m² where it is small.", "The gradients are those of the magnetic state, whose order, uneven filling of the orbitals or slight distortion can give a site a gradient or an asymmetry that the structure's symmetry forbids. Where it makes a site's atoms differ, the largest is given. Vzz runs from −1.30 to −1.18 at Zn and from −6.26 to −5.92 at O2. An NQR line leaves out the hyperfine field of that order, which would split it.", "The remaining notes are on the crystal's structure and ground state.", "The magnetic order is undecided, since the lowest states are too close to rank with confidence.", "The electrons with a U may settle in several states, and this is the lowest that a search found in this cell.", "The crystal comes out as a metal with its U, which suits insulators: a U favours moments, and an order of charges or orbitals that would open a gap can be missed.", "We don't give the band gap with spin–orbit coupling, which is in doubt."]}, "run_times": {"this_property": ["r²SCAN+U single point with electric field gradients (28 atoms, 375 k-points, spin-polarised): 4.8 min on 16 vCPUs (Intel Xeon).", "r²SCAN+U single point with electric field gradients on a coarser k-mesh as a check (28 atoms, 192 k-points, spin-polarised): 1.9 min on 16 vCPUs (Intel Xeon).", "r²SCAN+U single point (28 atoms, 288 k-points, spin-polarised): 2.7 min on 16 vCPUs (AMD EPYC).", "Together these used 2.5 vCPU-hours."]}}